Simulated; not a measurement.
{"film": "amorphous Zr₂Al₂O₇", "guest": "Rh", "charge": "+1", "method": "Plane-wave PAW DFT in our DFT code, at Γ, in fixed periodic cells with one added atom of the guest. Many starts were proposed by a learned potential, and r²SCAN found every structure here, with a cutoff of 330 eV, coarse grids and a held total spin. Energies are single points at those structures, with a free spin and the program's search for lower electronic states, in r²SCAN, r²SCAN+rVV10 and PBEsol at 570 eV, and in HSE06 and DD-PBE0 at 510 eV. (The cutoffs are smooth, and the program's warnings quote their upper ends, 10% higher.) Another method may prefer another site, spin or path than r²SCAN's. DD-PBE0 is PBE0 with 1/ε∞ of exact exchange, here 0.26. A full shell with a wide gap was tested for a magnetic state only in r²SCAN. There is no spin–orbit coupling, and no thermal or zero-point term. A cell's highest filled and lowest empty Kohn–Sham levels are given where they lie at the guest, shifted for its images, which can put them outside the gap.", "cells": "The film is modelled by 6 periodic cells, with no surface, which were chosen from 8 for a low energy and a wide gap. First the learned potential PET-MAD-S 1.6 quenched them from the melt at a median rate of about 60 K/ps, with springs to keep hot anions from pairing. r²SCAN, in an earlier build of our DFT code, then aged each by keeping whichever of over 100 local disturbances lowered it, and r²SCAN+rVV10 relaxed it to zero stress. This record uses 2 of them.", "check_against_measurements": "This film and charge haven't been checked. In the method's main check, which it missed, singly charged ions' barriers in SiO₂ and As₂Se₃ were about a quarter too low. Six looser comparisons were from 56% too low to 31% too high, and four disputed or doubtful measurements were missed by factors of 2 to 9.", "known_errors": "Cells' barriers scatter by a median 21% of their mean. A missed chain leaves a barrier too high, and a missed site too low. Searched twice as hard from another seed, 11 barriers under 2.8 eV moved by a mean of 7% (37% at worst). Higher ones are usually too high: 11 moved by a mean of 12% (39% at worst), mostly downwards. The RPA, at r²SCAN's structures, differed from 113 full shells' barriers by a mean of 4%, and VASP's r²SCAN from 14 barriers by 1%. In cells four times as large, 9 barriers at charge +1 moved by a mean of 1.4%, and 3 other saddles weren't found again. Real films have rarer and deeper traps, and other defects, than a few small cells do.", "film_alone": {"atoms_in_a_cell": {"Al": 20, "O": 70, "Zr": 20}, "density_g_per_cm3": 4.74, "r²SCAN_permittivity_at_Γ_as_a_median_of_three_cells": {"static": 15.85, "optical": 3.91}, "gap_at_Γ_eV": {"r²SCAN": 4.27, "r²SCAN+rVV10": 4.26, "PBEsol": 3.74, "HSE06": 5.4, "DD-PBE0": 6.26}}, "definitions": "A cell's barrier is the highest top on the lowest chain of hops found that takes the guest from its lowest site to a site at least 10 Å away, and counts from the lowest site. The search, in r²SCAN, pulled the guest from the low sites in many directions, ran elastic bands between some of them, converged the saddles that mattered, and relaxed to both sides of each. The other methods were run only at the first site and r²SCAN's one or two highest tops, so they can miss their own highest. It's that atom's own barrier, with no field and no other defect. The charge is the whole cell's, and the barrier has no correction for its images. The film's strain energy is that of its atoms as they stand, with the guest taken away, over the untouched film. Its lasting change compares the last site with the first, each emptied and relaxed. Two of the film's atoms count as bonded up to 0.33 Å over their covalent radii's sum, unless both are Si, Ge, B or P and they share two or more N, O or C neighbours. A bond is listed as broken or made only if their distance also changes by over 0.5 Å, and a metal's contacts with metals, Si or Ge aren't listed.", "this_charge's_mean_energy_over_the_stablest_at_mid-gap_eV": {"r²SCAN": 0.0, "HSE06": 0.0}, "mean_barrier_eV": {"r²SCAN": 2.74, "r²SCAN+rVV10": 2.75, "PBEsol": 2.63, "HSE06": 2.81, "DD-PBE0": 2.83}, "methods_spread_percent_of_r²SCAN's": 7, "methods_agree_on_the_cells'_order": true, "rates": {"about": "log₁₀ of the rate a second of such a move, from each method's mean barrier, with an assumed prefactor of 10¹³ a second, no field, and the film and the charge unchanged. An error of 0.2 eV is 1.5 powers of ten at 400 °C.", "100 °C": {"r²SCAN": -24.0, "r²SCAN+rVV10": -24.1, "PBEsol": -22.5, "HSE06": -25.0, "DD-PBE0": -25.2, "r²SCAN's_slowest_and_fastest_cells": [-27.3, -20.8]}, "400 °C": {"r²SCAN": -7.5, "r²SCAN+rVV10": -7.6, "PBEsol": -6.7, "HSE06": -8.0, "DD-PBE0": -8.2, "r²SCAN's_slowest_and_fastest_cells": [-9.3, -5.8]}}, "by_cell": {"cell 1": {"search": "8 paths that a learned potential proposed, 439 pulls and 21 bands met 224 sites and 66 converged saddles, in 15,850 force calls, of which the last 5,300 gained little or nothing.", "barrier_eV": {"r²SCAN": 2.98, "r²SCAN+rVV10": 3.0, "PBEsol": 2.73, "HSE06": 2.98, "DD-PBE0": 3.01}, "r²SCAN": {"lowest_site": {"film's_bonds_changed": {"broken": {"Al–O": 1, "Zr–O": 1}, "made": {"Al–O": 1, "Zr–O": 1}}, "neighbours_Å": "O 2.04, O 2.04, O 2.04, O 2.13", "guest's_Bader_charge_e": 0.5, "cell's_moment_μB": 0, "highest_filled_level": {"over_the_film's_valence_edge_eV": 1.23, "share_on_the_guest": 0.77}, "lowest_empty_level": {"over_the_film's_valence_edge_eV": 3.79, "share_on_the_guest": 0.43}, "film's_strain_energy_eV": 1.84, "atoms_within_3.6_Å_of_the_guest_xyz": "O 0.15 -0.49 1.97; O -1.70 1.05 0.42; O 0.17 0.74 -1.90; O 1.66 -1.28 -0.34; Al 1.40 -1.66 1.39; Zr -1.88 1.04 -1.65; O 2.43 1.32 -0.56; Zr -1.56 -1.82 1.54; O 0.40 2.77 0.89; Zr 0.91 2.64 -1.23; Al 1.04 2.02 2.31; O 0.30 -2.97 1.41; O -0.65 -3.04 -1.30; O -1.19 2.97 -1.25; O 0.34 -1.59 -3.03; O -3.17 -1.40 0.18; Al 1.14 -2.78 -1.82"}, "highest_top": {"distance_from_the_lowest_site_Å": 4.6, "film's_bonds_changed_since_then": {"broken": {"Al–O": 1, "Zr–O": 1}, "made": {"Al–O": 1, "Zr–O": 1}}, "neighbours_Å": "O 1.93, O 1.97, O 2.04, Zr 2.54, O 2.56, Zr 2.66", "guest's_Bader_charge_e": 0.37, "cell's_moment_μB": 0, "highest_filled_level": {"over_the_film's_valence_edge_eV": 0.73, "share_on_the_guest": 0.55}, "lowest_empty_level": {"over_the_film's_valence_edge_eV": 1.88, "share_on_the_guest": 0.55}, "film's_strain_energy_eV": 2.5, "atoms_within_3.6_Å_of_the_guest_xyz": "O -1.25 1.39 -0.48; O 0.44 -1.90 0.34; O 2.01 0.03 0.38; Zr 1.08 -0.47 2.25; O 0.62 -0.91 -2.31; Al -1.58 1.44 1.56; Zr -1.33 0.10 -2.30; Al 1.31 -2.12 -1.22; O -0.56 0.76 2.90; O -2.70 -0.03 1.45; O -2.79 -0.97 -1.31; Zr 0.09 3.14 -0.78; O 2.02 2.24 -1.33; O -0.57 3.00 1.25; Zr 2.67 1.95 0.57; O -0.03 2.02 -2.80; O 1.98 1.47 2.46; O -0.07 -2.17 2.82"}, "hops": [{"top_eV": 2.46, "neighbours_at_the_top_Å": "O 1.94, O 2.03, O 2.09, O 2.46, Zr 2.58", "next_site_eV": 1.39, "neighbours_there_Å": "O 2.00, O 2.02, O 2.05, O 2.15, O 2.46, Zr 2.66, Zr 2.67", "guest_moves_Å": 2.5, "film's_largest_move_Å": 1.1, "lesser_sites_passed": 1}, {"top_eV": 2.69, "neighbours_at_the_top_Å": "O 1.99, O 2.02, O 2.15, O 2.38, Zr 2.47", "next_site_eV": 0.75, "neighbours_there_Å": "O 2.01, O 2.04, O 2.06, O 2.10, Zr 2.55, Zr 2.63", "guest_moves_Å": 1.4, "film's_largest_move_Å": 0.7, "lesser_sites_passed": 1}, {"top_eV": 2.98, "neighbours_at_the_top_Å": "O 1.93, O 1.97, O 2.04, Zr 2.54, O 2.56, Zr 2.66", "next_site_eV": 1.08, "neighbours_there_Å": "O 2.02, O 2.06, O 2.08, O 2.08, O 2.48, Zr 2.66", "guest_moves_Å": 3.1, "film's_largest_move_Å": 0.7, "lesser_sites_passed": 4}, {"top_eV": 2.5, "neighbours_at_the_top_Å": "O 1.95, O 2.12, O 2.15, O 2.32, Zr 2.58, Zr 2.63, Zr 3.05", "next_site_eV": 1.64, "neighbours_there_Å": "O 1.93, O 2.14, O 2.15, O 2.17, Zr 2.60, Zr 2.62", "guest_moves_Å": 1.4, "film's_largest_move_Å": 1.6, "lesser_sites_passed": 2}, {"top_eV": 2.43, "neighbours_at_the_top_Å": "O 1.97, O 2.11, O 2.33, Zr 2.48, O 2.49, O 2.61, Zr 2.77", "next_site_eV": 0.2, "neighbours_there_Å": "O 2.02, O 2.03, O 2.04, O 2.11, O 2.54, Zr 2.73", "guest_moves_Å": 5.0, "film's_largest_move_Å": 1.4, "lesser_sites_passed": 5}, {"top_eV": 1.92, "neighbours_at_the_top_Å": "O 2.02, O 2.05, O 2.10, O 2.21, O 2.47, O 2.54, Zr 2.59, Zr 2.75", "next_site_eV": 1.63, "neighbours_there_Å": "O 1.98, O 2.03, O 2.04, O 2.10, Zr 2.53, O 2.63", "guest_moves_Å": 1.1, "film's_largest_move_Å": 0.7, "lesser_sites_passed": 1}], "film's_bonds_changed_at_the_end": {"broken": {"Al–O": 1, "Zr–O": 3}, "made": {"Al–O": 1, "Zr–O": 2}}, "lasting_change_in_the_film_eV": 0.0}}, "cell 2": {"search": "11 paths that a learned potential proposed, 390 pulls and 22 bands met 211 sites and 69 converged saddles, in 14,828 force calls, of which the last 5,326 gained little or nothing.", "barrier_eV": {"r²SCAN": 2.51, "r²SCAN+rVV10": 2.51, "PBEsol": 2.53, "HSE06": 2.64, "DD-PBE0": 2.65}, "r²SCAN": {"lowest_site": {"film's_bonds_changed": {"broken": {"Al–O": 1, "Zr–O": 1}}, "neighbours_Å": "O 2.02, O 2.03, O 2.03, O 2.08, O 2.67, Zr 2.71", "guest's_Bader_charge_e": 0.47, "cell's_moment_μB": 0, "highest_filled_level": {"over_the_film's_valence_edge_eV": 0.76, "share_on_the_guest": 0.66}, "lowest_empty_level": {"over_the_film's_valence_edge_eV": 3.97, "share_on_the_guest": 0.36}, "film's_strain_energy_eV": 1.8, "atoms_within_3.6_Å_of_the_guest_xyz": "O -1.68 0.13 1.11; O 1.07 -0.32 1.70; O 1.65 -0.60 -1.03; O -0.83 0.30 -1.89; O 0.29 -2.60 0.50; Zr 1.37 1.67 1.56; Al 0.79 -0.26 -2.54; Zr -1.75 -2.02 0.47; Al 1.84 -2.02 -0.04; Zr -1.04 2.33 -1.27; O 0.47 2.99 0.08; O -1.51 -2.25 -1.68; O -0.29 2.00 2.65; O -3.26 -0.77 -0.82; Al -2.38 -0.76 -2.41; Al -3.43 0.53 0.50; Al -1.88 0.99 2.81"}, "highest_top": {"distance_from_the_lowest_site_Å": 8.6, "film's_bonds_changed_since_then": {"broken": {"Al–O": 2, "Zr–O": 3}, "made": {"Al–O": 2, "Zr–O": 5}}, "neighbours_Å": "O 1.93, O 1.94, O 1.98, Zr 2.58", "guest's_Bader_charge_e": 0.55, "cell's_moment_μB": 0.0, "guest's_Hirshfeld_moment_μB": 0.05, "highest_filled_level": {"over_the_film's_valence_edge_eV": 1.3, "share_on_the_guest": 0.59}, "lowest_empty_level": {"over_the_film's_valence_edge_eV": 2.45, "share_on_the_guest": 0.53}, "film's_strain_energy_eV": 3.5, "atoms_within_3.6_Å_of_the_guest_xyz": "O -0.31 -0.03 1.90; O 0.20 -0.98 -1.66; O 0.36 1.48 -1.27; Zr 1.54 1.03 1.79; Zr -1.45 -1.83 1.67; O 0.67 -2.84 0.79; Al -0.52 -2.58 -1.50; Zr -0.44 0.50 -2.97; O 2.93 0.84 -0.28; O -2.39 -0.10 -2.12; O 2.35 -0.85 2.03; O 1.28 2.91 0.63; O -2.11 2.48 -0.08; Al 2.15 2.10 -1.30; O -1.70 -2.92 -0.24; Zr -0.44 3.49 -0.75"}, "hops": [{"top_eV": 2.5, "neighbours_at_the_top_Å": "O 1.94, O 2.11, O 2.16, O 2.22, Zr 2.52, Zr 2.66", "next_site_eV": 0.98, "neighbours_there_Å": "O 2.04, O 2.07, O 2.14, O 2.17, Zr 2.56, O 2.64", "guest_moves_Å": 2.8, "film's_largest_move_Å": 0.6, "lesser_sites_passed": 1}, {"top_eV": 1.64, "neighbours_at_the_top_Å": "O 2.02, O 2.02, O 2.20, O 2.46, O 2.46, O 2.48, Zr 2.94", "next_site_eV": 1.02, "neighbours_there_Å": "O 1.98, O 2.05, O 2.06, O 2.07, Zr 2.62", "guest_moves_Å": 1.2, "film's_largest_move_Å": 0.5}, {"top_eV": 2.41, "neighbours_at_the_top_Å": "O 2.03, O 2.03, O 2.22, Al 2.52, Zr 2.58", "next_site_eV": 0.8, "neighbours_there_Å": "O 2.00, O 2.02, O 2.04, O 2.20", "guest_moves_Å": 4.0, "film's_largest_move_Å": 1.1, "lesser_sites_passed": 5}, {"top_eV": 2.51, "neighbours_at_the_top_Å": "O 1.93, O 1.94, O 1.98, Zr 2.58", "next_site_eV": 1.41, "neighbours_there_Å": "O 1.99, O 2.02, O 2.08, O 2.21", "guest_moves_Å": 2.1, "film's_largest_move_Å": 1.7, "lesser_sites_passed": 3}, {"top_eV": 2.09, "neighbours_at_the_top_Å": "O 2.00, O 2.03, O 2.24, Zr 2.50, O 2.58, O 2.59, O 2.63", "next_site_eV": 1.08, "neighbours_there_Å": "O 2.07, O 2.10, O 2.13, O 2.14, Zr 2.33, O 2.42", "guest_moves_Å": 1.2, "film's_largest_move_Å": 0.6}, {"top_eV": 2.08, "neighbours_at_the_top_Å": "O 2.04, O 2.05, O 2.18, O 2.45, O 2.58", "next_site_eV": 1.57, "neighbours_there_Å": "O 2.04, O 2.04, O 2.08, O 2.15", "guest_moves_Å": 1.9, "film's_largest_move_Å": 0.7, "lesser_sites_passed": 1}], "film's_bonds_changed_at_the_end": {"broken": {"Al–O": 2, "Zr–O": 5}, "made": {"Al–O": 4, "Zr–O": 4}}, "lasting_change_in_the_film_eV": 1.01}}}, "doubts": ["Some of these results are doubtful; see the notes after them."], "notes_on_the_results": {"doubts": ["In cell 2 the single points put the barrier far from the search's own, so an electronic state probably differs.", "In cell 2 the guest leaves the film damaged, so a lower way probably exists, which may be a collective one."]}, "run_times": ["further relaxations at one charge, in r²SCAN at the searches' cutoff, in our DFT code, 2 runs (111 atoms): 75 to 96 s each on one H100.", "a stretch of the search for hops, in r²SCAN at the searches' cutoff, in our DFT code, 4 runs (111 atoms): 406 to 1,227 s each on one H100.", "searches for saddles and their ends with a learned potential, and not DFT, 4 runs (111 atoms): 789 to 844 s each on one shared H100.", "saddles from proposed paths, in r²SCAN at the searches' cutoff, in our DFT code, 2 runs (111 atoms): 232 to 268 s each on one H100.", "bands that could complete a lower chain, in r²SCAN at the searches' cutoff, in our DFT code, 2 runs (111 atoms): 51 to 63 s each on one H100.", "single points in r²SCAN, with the search for lower states, in our DFT code, 7 runs (110 to 111 atoms): 193 to 1,481 s each on 8 vCPUs (AMD EPYC 9755, Intel Xeon).", "single points in r²SCAN, then r²SCAN+rVV10, then PBEsol, with the search for lower states, in our DFT code, 5 runs (111 atoms): 309 to 1,538 s each on 8 vCPUs (AMD EPYC, AMD EPYC 9755, Intel Xeon).", "single points in HSE06, then DD-PBE0, with the search for lower states, in our DFT code, 5 runs (111 atoms): 32 to 83 s each on one H100.", "relaxations of the film with the guest taken out, in r²SCAN at the searches' cutoff, in our DFT code, 2 runs (110 atoms): 234 to 265 s each on 4 vCPUs (AMD EPYC 9755)."]}